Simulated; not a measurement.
{"formula": "Ba2YInSe5", "space_group": "Cmc2_1", "property": "Bader charges", "method": {"name": "r²SCAN+rVV10, with Bader's analysis of the density", "program": "our DFT code", "known_error": "In our tests on over 100 crystals, our DFT code's and VASP's mean charges of an element differed by 0.01 e in the median, and by about 0.3 e at most, in perchlorates, where our DFT code's match a calculation with all the electrons."}, "notes": ["Sites are numbered by element in the order of the structure's list, and are given only where an element's atoms differ by 0.05 e or more.", "A Bader charge is not an oxidation state: in a salt it's usually smaller, and in an alloy it also counts how the atoms share the space.", "Our own script averages the atoms' charges, and gives any maximum of the density on a bond between two like atoms of a non-metal or metalloid to those atoms.", "The remaining notes are on the crystal's structure and ground state.", "The gap in r²SCAN+rVV10 is typically 20 to 30% too narrow, by our tests."], "structure": {"cell": {"a": 4.27, "b": 18.811, "c": 13.322}, "sites": [["Ba", "4a", 0, 0.1172, 0], ["Ba", "4a", 0, 0.1325, 0.3679], ["Y", "4a", 0, 0.2107, 0.6639], ["In", "4a", 0, 0.4482, 0.2449], ["Se", "4a", 0, 0.05, 0.6314], ["Se", "4a", 0, 0.291, 0.0238], ["Se", "4a", 0, 0.3129, 0.3127], ["Se", "4a", 0, 0.3568, 0.6813], ["Se", "4a", 0, 0.4948, 0.9163]], "relaxed_in": "r²SCAN+rVV10", "starting_structure": "a measured one from the Crystallography Open Database"}, "values": {"mean_charges_e": {"Ba": 1.46, "Y": 1.96, "In": 1.1, "Se": -1.19}, "charges_of_unlike_sites_e": {"Se1": -0.93, "Se2": -1.34, "Se3": -1.26, "Se4": -1.36, "Se5": -1.08}, "mean_basin_volumes_Å3": {"Ba": 27.0, "Y": 15.5, "In": 20.0, "Se": 35.6}}, "ground_state": {"method": "r²SCAN+rVV10", "program": "our DFT code", "energy_above_hull_meV_per_atom": 0, "magnetic_order": "none"}, "run_times": {"this_property": ["Our DFT code, r²SCAN+rVV10 single point with Bader charges (18 atoms, 80 k-points): 23 s on 16 vCPUs (AMD EPYC)."]}}